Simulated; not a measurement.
{"formula": "SiC", "crystal": "4H-SiC", "space_group": "P6_3mc", "property": "how much a point defect lowers the lattice thermal conductivity", "of": {"defect": "Ga on C's site", "site": "2b (0.3333, 0.6667, 0.4381)", "charge": 2, "unpaired_electrons": 3, "guest's_distance_from_that_site_in_r²SCAN_Å": 0.02, "masses_amu": {"Ga": 69.7, "C": 12.0}, "1e20_per_cm3_as_percent_of_the_atoms": 0.1}, "series": ["Defects on C's site in 4H-SiC, at a charge of +2, as scatterers of heat", "Ga on C's site in 4H-SiC, at each charge, as a scatterer of heat", "Ga on C's site in different crystals, at a charge of +2, as a scatterer of heat"], "method": {"programs": "VASP 6.6.1 for the forces, phono3py 4.13 for three-phonon scattering and the Boltzmann equation, FourPhonon 1.3 for four-phonon scattering, and our own scripts for the sum over the three lowest branches, isotope scattering (by Tamura's formula), relaxations, force constants and T-matrix", "steps": ["The defect's spin and starting structure were taken from a separate search of ours in VASP, among several structures. By that search's energies in r²SCAN, set against HSE06's band edges, this is its stable charge for Fermi levels from 0.12 to 0.72 eV above the valence-band top, in a gap of 3.14 eV.", "It was relaxed in r²SCAN in supercells of 72 and 256 sites, and from r²SCAN's structure in HSE06 and in PBEsol in 72, each at that method's own lattice constants, in a uniform background charge, with its spin held. Since one k-point can distort a defect in the small supercell, r²SCAN relaxed it there with 3 symmetric ones, and the force that one alone then leaves was taken out of the other two methods' relaxations. Its distances and stretching constants are given for the large supercell in r²SCAN, and for the small one in the other two. ", "In each of those, force constants were calculated for the guest and its first neighbours, and for any far-moved or spin-bearing atoms and their neighbours, by moves of ±0.02 Å, with symmetry used for equivalent atoms. In r²SCAN's small supercell that was done for the nearest 17 atoms, out to about the second neighbours, and every method takes the outer ones' part from there. HSE06 and PBEsol take the change from the small supercell to the large one from r²SCAN. Further out, to about 8 Å, the change in the force constants comes from the defect's strain and the pure crystal's third-order constants.", "Each phonon's rate of scattering is the T-matrix's, which holds to all orders for one defect in an endless crystal (after Mingo and others, 2010). It's averaged over the defect's orientations, multiplied by the concentration, and added to the phonon's other rates. A rate that is given for a frequency is a weighted mean over the phonons within about 12% of it, each scaled to it as the fourth power (or within about 20% and as the square, for the pure crystal's). So near a sharp resonance it can be far from the rate at that very frequency. Mass and bonds interfere, so their separate parts don't add up to the whole. A resonance here is a frequency at which one scattering channel's phase shift rises through an odd multiple of π/2, where that channel scatters as strongly as it can. It may be sharp or very broad, and is counted only if the shift goes on by at least 0.1π before it falls back. The shifts are found with the crystal's spectrum smoothed over about 0.2% of its highest frequency, so a resonance that needs a sharper feature of that spectrum, such as a flat band's edge, isn't counted. In 200 tests on coarser grids of frequencies and wavevectors, 96% gave the same result within 3%. In the others the lowest resonance moved by up to 60%, or was found on only one grid.", "The pure crystal was relaxed in each method, at 0 K and with no thermal expansion. HSE06's was relaxed in r²SCAN with the hybrid's change in the forces and stress added, as found in a supercell of 72 atoms.", "Its harmonic force constants come from moving each atom by ±0.02 Å, in r²SCAN in a supercell of 256 atoms. HSE06's and PBEsol's are those, plus the method's own difference from r²SCAN in 72 atoms. Each supercell has one k-point, away from Γ, and a cutoff of 420 eV. The dipoles' long-range part has VASP's Born charges in PBEsol, and the electronic permittivity in r²SCAN from our DFT code. It's multiplied by 1.02 in HSE06 and 0.92 in PBEsol, as fitted to their distant force constants.", "Its third- and fourth-order constants were fitted to the forces in small, randomly shaken supercells, in r²SCAN and in PBEsol. HSE06 has no fit of its own. It takes r²SCAN's, with the third order multiplied by 1.03, the ratio of the two methods' cubic forces in one shaken supercell.", "The conductivity is the lattice's alone, with three-phonon, four-phonon and natural isotope scattering, and is a mean over directions unless one is named. Relaxation times were summed over a mesh of 3,703 wavevectors, except in the three lowest branches, which our own script summed over 6,000 distinct ones that crowd towards Γ. There the three- and four-phonon rates are interpolated, with the three-phonon ones near Γ calculated on meshes two and four times as fine. For longer waves than were calculated, both are taken to fall as the square of the frequency. What the full solution of the Boltzmann equation adds to the relaxation times' result was taken from a mesh of 1,125 wavevectors, and the tunnelling between branches was added."], "known_error": "This method missed our pass mark against measurements at 300 K. For 11 impurities that give few free carriers, r²SCAN's added thermal resistivity is typically off by a factor of 1.6, either way, where the mark was 1.5. The worst three are off by 2.5 to 3, and the conductivity itself typically by 22%. Of 21 pairs of their samples that differ clearly, 15 are in the right order. A twelfth impurity gave no result. It's much worse for dopants that give free carriers. For five in Si, 3C-SiC and GaN, the measured added resistivity is typically four times r²SCAN's, and can be far more, probably because the carriers' own scattering is left out. So these values aren't those of a crystal with that many free carriers. The change in the force constants is cut off beyond the nearest atoms, in every method alike. Against r²SCAN's own forces for a frozen sound wave, on ten dopants, that put the bonds' part of the scattering off by about 10% in the middle of the acoustic band, and by a typical factor of 1.5 (2.7 at worst) at the lowest frequencies tested, either way. Against published calculations of 12 defects, r²SCAN's added resistivity is within 40% for nine. For three shallow dopants it's about two to four times smaller than theirs, which we haven't explained."}, "results": {"r²SCAN": {"mean_conductivity_at_300_K_without_free_carriers_W_per_m_K": {"pure": 412, "1e17 per cm³": 408, "1e18 per cm³": 384, "1e19 per cm³": 303, "1e20 per cm³": 156, "1e21 per cm³": 51.8}, "defects_per_cm3_that_lower_it_by": {"a tenth": 1.7e+18, "half": 4.7e+19}, "with_1e20_defects_per_cm3": {"fall_at_300_K_percent": 62, "added_thermal_resistivity_at_300_K_m_K_per_kW": 4.0, "conductivity_at_300_K_with_part_of_the_scattering_W_per_m_K": {"the change of mass alone": 194, "the change of the bonds alone": 219}, "other_conductivities_W_per_m_K": {"across c, at 300 K": {"pure": 438, "with_defects": 160}, "along c, at 300 K": {"pure": 360, "with_defects": 149}, "at 200 K": {"pure": 898, "with_defects": 243}, "at 400 K": {"pure": 260, "with_defects": 119}, "at 600 K": {"pure": 150, "with_defects": 83.4}, "with boundaries that limit free paths to 20 nm, at 300 K": {"pure": 32.1, "with_defects": 24.0}, "with boundaries that limit free paths to 100 nm, at 300 K": {"pure": 93.8, "with_defects": 49.6}, "with boundaries that limit free paths to 1000 nm, at 300 K": {"pure": 233, "with_defects": 82.0}}, "below_which_half_of_the_heat_is_carried_by_relaxation_times_at_300_K": {"frequency_THz": {"pure": 5.1}, "free_path_nm": {"pure": 700}}, "mean_scattering_rates_of_phonons_at_300_K_per_ns": {"2 THz": {"by_the_defects": 0.84, "by_their_mass_alone": 0.34, "by_their_bonds_alone": 0.27, "in_the_pure_crystal": 1.9}, "3 THz": {"by_the_defects": 9.8, "by_their_mass_alone": 2.1, "by_their_bonds_alone": 1.4, "in_the_pure_crystal": 6.6}, "4 THz": {"by_the_defects": 420, "by_their_mass_alone": 9.7, "by_their_bonds_alone": 4.8, "in_the_pure_crystal": 6.6}, "6 THz": {"by_the_defects": 59, "by_their_mass_alone": 150, "by_their_bonds_alone": 88, "in_the_pure_crystal": 22}, "8 THz": {"by_the_defects": 110, "by_their_mass_alone": 120, "by_their_bonds_alone": 150, "in_the_pure_crystal": 30}, "12 THz": {"by_the_defects": 120, "by_their_mass_alone": 60, "by_their_bonds_alone": 100, "in_the_pure_crystal": 100}}}, "lowest_resonance": {"frequency_THz": 4.2}, "the_guest's_neighbours": [{"to": "3 Si", "distance_Å": 2.24, "stretching_constant_eV_per_Å2": 11.2}, {"to": "1 Si", "distance_Å": 2.25, "stretching_constant_eV_per_Å2": 10.4}], "C's_neighbours_in_the_pure_crystal": [{"to": "3 Si", "distance_Å": 1.88, "stretching_constant_eV_per_Å2": 10.3}, {"to": "1 Si", "distance_Å": 1.89, "stretching_constant_eV_per_Å2": 9.6}], "principal_stiffnesses_against_moving_that_atom_alone_eV_per_Å2": {"Ga": [15.7, 16.1, 16.1], "C in the pure crystal": [25.0, 25.5, 25.5]}}, "HSE06": {"mean_conductivity_at_300_K_without_free_carriers_W_per_m_K": {"pure": 454, "1e17 per cm³": 448, "1e18 per cm³": 419, "1e19 per cm³": 326, "1e20 per cm³": 161, "1e21 per cm³": 52.4}, "defects_per_cm3_that_lower_it_by": {"a tenth": 1.5e+18, "half": 4.1e+19}, "with_1e20_defects_per_cm3": {"fall_at_300_K_percent": 64, "added_thermal_resistivity_at_300_K_m_K_per_kW": 4.0, "conductivity_at_300_K_with_part_of_the_scattering_W_per_m_K": {"the change of mass alone": 205, "the change of the bonds alone": 224}, "other_conductivities_W_per_m_K": {"across c, at 300 K": {"pure": 482, "with_defects": 165}, "along c, at 300 K": {"pure": 396, "with_defects": 154}, "at 200 K": {"pure": 973, "with_defects": 245}, "at 400 K": {"pure": 287, "with_defects": 124}, "at 600 K": {"pure": 165, "with_defects": 88.4}, "with boundaries that limit free paths to 20 nm, at 300 K": {"pure": 33.0, "with_defects": 24.5}, "with boundaries that limit free paths to 100 nm, at 300 K": {"pure": 98.2, "with_defects": 51.0}, "with boundaries that limit free paths to 1000 nm, at 300 K": {"pure": 251, "with_defects": 84.4}}, "below_which_half_of_the_heat_is_carried_by_relaxation_times_at_300_K": {"frequency_THz": {"pure": 5.1}, "free_path_nm": {"pure": 820}}, "mean_scattering_rates_of_phonons_at_300_K_per_ns": {"2 THz": {"by_the_defects": 0.92, "by_their_mass_alone": 0.34, "by_their_bonds_alone": 0.3, "in_the_pure_crystal": 1.8}, "3 THz": {"by_the_defects": 13, "by_their_mass_alone": 2.1, "by_their_bonds_alone": 1.5, "in_the_pure_crystal": 6.0}, "4 THz": {"by_the_defects": 600, "by_their_mass_alone": 9.7, "by_their_bonds_alone": 5.6, "in_the_pure_crystal": 5.9}, "6 THz": {"by_the_defects": 54, "by_their_mass_alone": 150, "by_their_bonds_alone": 160, "in_the_pure_crystal": 20}, "8 THz": {"by_the_defects": 120, "by_their_mass_alone": 120, "by_their_bonds_alone": 140, "in_the_pure_crystal": 30}, "12 THz": {"by_the_defects": 130, "by_their_mass_alone": 59, "by_their_bonds_alone": 110, "in_the_pure_crystal": 91}}}, "lowest_resonance": {"frequency_THz": 4.0}, "the_guest's_neighbours": [{"to": "3 Si", "distance_Å": 2.24, "stretching_constant_eV_per_Å2": 11.8}, {"to": "1 Si", "distance_Å": 2.25, "stretching_constant_eV_per_Å2": 11.0}], "C's_neighbours_in_the_pure_crystal": [{"to": "3 Si", "distance_Å": 1.88, "stretching_constant_eV_per_Å2": 10.8}, {"to": "1 Si", "distance_Å": 1.89, "stretching_constant_eV_per_Å2": 10.1}], "principal_stiffnesses_against_moving_that_atom_alone_eV_per_Å2": {"Ga": [15.5, 15.7, 15.8], "C in the pure crystal": [25.8, 26.3, 26.3]}}, "PBEsol": {"mean_conductivity_at_300_K_without_free_carriers_W_per_m_K": {"pure": 415, "1e17 per cm³": 410, "1e18 per cm³": 382, "1e19 per cm³": 297, "1e20 per cm³": 147, "1e21 per cm³": 48.3}, "defects_per_cm3_that_lower_it_by": {"a tenth": 1.4e+18, "half": 4.1e+19}, "with_1e20_defects_per_cm3": {"fall_at_300_K_percent": 64, "added_thermal_resistivity_at_300_K_m_K_per_kW": 4.4, "conductivity_at_300_K_with_part_of_the_scattering_W_per_m_K": {"the change of mass alone": 189, "the change of the bonds alone": 203}, "other_conductivities_W_per_m_K": {"across c, at 300 K": {"pure": 440, "with_defects": 151}, "along c, at 300 K": {"pure": 363, "with_defects": 141}, "at 200 K": {"pure": 888, "with_defects": 223}, "at 400 K": {"pure": 262, "with_defects": 113}, "at 600 K": {"pure": 151, "with_defects": 80.5}, "with boundaries that limit free paths to 20 nm, at 300 K": {"pure": 31.6, "with_defects": 23.5}, "with boundaries that limit free paths to 100 nm, at 300 K": {"pure": 92.0, "with_defects": 48.2}, "with boundaries that limit free paths to 1000 nm, at 300 K": {"pure": 230, "with_defects": 79.1}}, "below_which_half_of_the_heat_is_carried_by_relaxation_times_at_300_K": {"frequency_THz": {"pure": 4.9}, "free_path_nm": {"pure": 850}}, "mean_scattering_rates_of_phonons_at_300_K_per_ns": {"2 THz": {"by_the_defects": 1.2, "by_their_mass_alone": 0.4, "by_their_bonds_alone": 0.37, "in_the_pure_crystal": 2.2}, "3 THz": {"by_the_defects": 19, "by_their_mass_alone": 2.6, "by_their_bonds_alone": 1.9, "in_the_pure_crystal": 6.0}, "4 THz": {"by_the_defects": 580, "by_their_mass_alone": 12, "by_their_bonds_alone": 7.3, "in_the_pure_crystal": 5.8}, "6 THz": {"by_the_defects": 53, "by_their_mass_alone": 190, "by_their_bonds_alone": 220, "in_the_pure_crystal": 23}, "8 THz": {"by_the_defects": 130, "by_their_mass_alone": 90, "by_their_bonds_alone": 140, "in_the_pure_crystal": 35}, "12 THz": {"by_the_defects": 140, "by_their_mass_alone": 63, "by_their_bonds_alone": 110, "in_the_pure_crystal": 100}}}, "lowest_resonance": {"frequency_THz": 3.9}, "the_guest's_neighbours": [{"to": "4 Si", "distance_Å": 2.24, "stretching_constant_eV_per_Å2": 11.0}], "C's_neighbours_in_the_pure_crystal": [{"to": "3 Si", "distance_Å": 1.88, "stretching_constant_eV_per_Å2": 10.4}, {"to": "1 Si", "distance_Å": 1.9, "stretching_constant_eV_per_Å2": 9.7}], "principal_stiffnesses_against_moving_that_atom_alone_eV_per_Å2": {"Ga": [14.6, 14.9, 15.0], "C in the pure crystal": [23.9, 24.5, 24.5]}}}, "agreement": "At 300 K, 1e20 of these defects per cm³ lower the mean conductivity by 62% in r²SCAN, 64% in HSE06 and 64% in PBEsol. So the methods agree closely on the added resistivity, whose largest value is 1.10 times the smallest. Beside that of the C that it replaces, the guest's mean stiffness is 37% lower in r²SCAN, 40% lower in HSE06 and 39% lower in PBEsol. In every method the changes of mass and of the bonds scatter about equally. The lowest resonance is at 4.2 THz in r²SCAN, 4.0 THz in HSE06 and 3.9 THz in PBEsol.", "structure": {"host": {"cell_in_Å": {"r²SCAN": {"a": 3.076, "c": 10.071}, "HSE06": {"a": 3.069, "c": 10.048}, "PBEsol": {"a": 3.079, "c": 10.08}}, "sites_in_r²SCAN": [["Si", "2a", 0.0, 0.0, 0.0], ["Si", "2b", 0.3333, 0.6667, 0.25], ["C", "2a", 0.0, 0.0, 0.1874], ["C", "2b", 0.3333, 0.6667, 0.4381]], "starting_structure": "a calculated one from the Alexandria database"}, "the_guest's_place_in_r²SCAN_as_fractions_of_the_cell": [0.333, 0.667, 0.436], "nearby_atoms_in_r²SCAN_in_Å_from_the_guest_with_x_along_a_and_y_in_the_plane_of_a_and_b": [["Ga", 0.0, 0.0, 0.0], ["Si", 0.0, -2.11, 0.77], ["Si", -1.82, 1.05, 0.77], ["Si", 1.82, 1.05, 0.77], ["Si", 0.0, 0.0, -2.25], ["C", -1.56, 2.71, 0.01], ["C", 1.57, -2.71, 0.01], ["C", 3.13, 0.0, 0.01], ["C", 1.56, 2.71, 0.01], ["C", -3.13, 0.0, 0.01], ["C", -1.57, -2.71, 0.01], ["C", 0.0, -1.82, -2.57], ["C", -1.57, 0.91, -2.57], ["C", 1.57, 0.91, -2.57], ["C", 0.0, -1.8, 2.59], ["C", -1.56, 0.9, 2.59], ["C", 1.56, 0.9, 2.59]]}, "notes": {"on all the methods": ["These values are for this defect alone, spread at random, with no clusters or precipitates. The higher concentrations may be far more than the crystal can dissolve.", "A charged defect comes with free carriers or with other defects that balance its charge, and their own scattering is left out, as is any heat that carriers conduct. For a shallow dopant, the free carriers can scatter more than the dopant does.", "The charge's pull on the ions is included only within the supercell. In 16 tests in r²SCAN, carrying it on to 11 Å by Coulomb's law typically raised the added resistivity by about 10% (from −4 to +21%), so it's probably a little low here, unless other charges screen that pull. The rates at the lowest frequencies typically rose by half, and at most nearly threefold, while some others fell. In 56 more tests it moved the lowest resonance by over 10% in about a tenth, and at most by a factor of two.", "Scattering by the defect's spin, or by its hopping between equivalent distortions, is left out.", "In r²SCAN the defect has less symmetry in the small supercell than in the large one. So where HSE06 and PBEsol split neighbours or stiffnesses that are alike in r²SCAN, that's probably their small supercell's doing.", "Spin–orbit coupling is left out.", "In r²SCAN, the added resistivity at 1e20 per cm³ changes by 3.5% without the finest mesh of wavevectors, by relaxation times, and by 0.48% if the second neighbours' own force constants come from the strain alone.", "In the small supercell, one k-point leaves a force of up to 0.23 eV/Å in r²SCAN on the structure that was relaxed with several. So the defect feels its periodic images strongly there, and the other methods' differences from r²SCAN are less sure.", "The pure crystal's own force constants and scattering rates were calculated once beforehand, in 392 core-hours, which the runs below leave out.", "VASP prints its BRMIX warning once in a charged cell's first, rough run, since that starts from neutral atoms' density. That one is harmless."]}, "run_times": ["r²SCAN relaxation in VASP, 3 runs (72 to 256 atoms): 736 to 6,402 s each on 32 vCPUs (AMD EPYC, Intel Xeon).", "r²SCAN relaxation in VASP (72 atoms): 452 s on 16 vCPUs (AMD EPYC).", "r²SCAN force constants in VASP, 3 runs (72 atoms): 724 to 2,236 s each on 16 vCPUs (AMD EPYC, Intel Xeon).", "the change in the force constants, and the supercell's stability, 4 runs: 2 to 3 s each on 4 vCPUs (AMD EPYC, Intel Xeon).", "r²SCAN force constants in VASP, 6 runs (256 atoms): 2,910 to 6,118 s each on 32 vCPUs (AMD EPYC, Intel Xeon).", "the T-matrix, and the Boltzmann equation in phono3py, 3 runs: 292 to 397 s each on 16 vCPUs (AMD EPYC).", "the scattering's phase shifts, for any resonances, 3 runs: 90 to 96 s each on 16 vCPUs (AMD EPYC).", "HSE06 relaxation in VASP (72 atoms): 519 s on 16 vCPUs (AMD EPYC).", "HSE06 single point, with the orbitals' phases, in VASP (72 atoms): 320 s on 16 vCPUs (AMD EPYC).", "HSE06 force constants in VASP, 3 runs (72 atoms): 1,795 to 2,009 s each on 16 vCPUs (AMD EPYC, Intel Xeon).", "PBEsol relaxation in VASP (72 atoms): 146 s on 16 vCPUs (AMD EPYC).", "PBEsol force constants in VASP (72 atoms): 800 s on 16 vCPUs (Intel Xeon)."]}